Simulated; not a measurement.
{"formula": "CoO", "space_group": "F-43m", "property": "orbital make-up of the electronic states", "method": {"name": "r²SCAN+U (U = 2.3 eV on Co), with Löwdin's projections of the states", "program": "our DFT code", "known_error": "In our tests on eleven compounds of Cr to Ni, VASP's U, which acts on other orbitals than our DFT code's, gave the d states 1 to 9 points more of the valence edge, in one made the lowest empty state another band's, and moved the d states' centre up by up to 0.4 eV and the anion's p down by up to 0.6 in the five where those were compared, while another choice of orbitals often changes a share by 10 to 60% of itself."}, "notes": ["Our DFT code projects the states on free atoms' orbitals, made orthogonal by Löwdin's method, and our own script averages over energy, so counts and shares are approximate.", "A shell's centre is the mean energy of the middle 80% of its filled states, over all its element's atoms, and its marks are the means around their 10% and 90% points. Its count includes its share of the bonds, so a formally empty shell has one too.", "What a shell has below the lowest energy that is counted, as in the 2s bands of N, O and F, is left out, so its count can be short.", "Energies are from the valence-band top, and states are counted down to −12 eV. A shell may have gaps between its marks, so its centre is a mean and needn't be a level. Weight in a distant band can pull a mark far out, and the centre too.", "The U lowers the filled states of the shell that it acts on and raises the empty ones, so these figures depend on its size.", "The shares of the highest filled and the lowest empty state are means over any states that are degenerate with them. Those within 0.3 eV can differ, since a flatter band nearby can outweigh that state.", "The remaining notes are on the crystal's structure and ground state.", "In our tests on oxides, the gap in r²SCAN with a U missed measured ones by 0.5 eV on average, and was about as often too wide as too narrow.", "r²SCAN+U can choose the wrong magnetic order, or give one to a crystal that really has none."], "caution": "Some of these results are doubtful; see the notes after them.", "structure": {"cell": {"a": 4.56}, "sites": [["Co", "4a", 0, 0, 0], ["O", "4c", 0.25, 0.25, 0.25]], "relaxed_in": "r²SCAN+U (U = 2.3 eV on Co)", "starting_structure": "a calculated one from the Materials Project"}, "values": {"filled_shells": {"Co 3d": {"electrons_per_atom": 7.2, "centre_eV": -2.77, "lower_mark_eV": -5.6, "upper_mark_eV": -0.4}, "O 2p": {"electrons_per_atom": 5.3, "centre_eV": -3.8, "lower_mark_eV": -5.8, "upper_mark_eV": -0.8}}, "shares_within_0.3_eV_of_the_valence_band_top_percent": {"Co 3d": 63, "O 2p": 35, "the rest": 3}, "shares_within_0.3_eV_of_the_conduction_band_bottom_percent": {"O 2p": 2, "Co 3d": 1, "the rest": 96}, "shares_of_the_highest_filled_state_percent": {"Co 3d": 62, "O 2p": 37, "the rest": 1}, "shares_of_the_lowest_empty_state_percent": {"the rest": 100}}, "ground_state": {"method": "r²SCAN+U", "program": "our DFT code", "energy_above_hull_meV_per_atom": 0, "magnetic_order": "antiferromagnetic"}, "notes_on_the_results": {"notes": ["The rest of the states lies in shells that aren't named, such as most elements' outer s, or in no orbital, as between the atoms. At the conduction-band bottom it is so large that the named shells are a poor description. Most metals' empty p shells aren't projected on, so their neighbours' counts and shares take in part of that weight.", "The remaining notes are on the crystal's structure and ground state.", "The lowest calculated mixture of competing phases rests on the fitted energy of Co, with which that metal's compounds are usually off by 0.1 eV for each of its atoms, and seldom by over 0.3. Alloys and other metal-rich compounds of Co are left out in r²SCAN+U, and one of them might lower the mixture.", "In its magnetic order, a distortion strains the crystal by up to 0.5%, which is averaged out in the structure that is given.", "The electrons with a U may settle in several states, and this is the lowest that a search found in this cell."]}, "run_times": {"this_property": ["Our DFT code, r²SCAN+U single point with density of states (8 atoms, 6×6×6 k-mesh, 14×14×14 k-mesh for the density of states, spin-polarised): 19 s on 16 vCPUs (AMD EPYC)."]}}